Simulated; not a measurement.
{"formula": "La3Pd7Ga2", "space_group": "I4/mmm", "property": "electric field gradients and quadrupole couplings", "method": {"name": "r²SCAN", "program": "our DFT code", "known_error": "In our tests on 74 crystals, 83 quadrupole couplings of various elements lay typically 10% from the measured ones, and within 25% four times in five, though small ones can be far off."}, "notes": ["The gradients are for atoms at rest. Vzz is the tensor's principal value of largest size. A coupling is the size of eQVzz/h, for the isotope's tabulated quadrupole moment Q (Stone, IAEA, INDC(NDS)-0833, 2021). A site's number counts its element's sites in the structure's order."], "caution": "Some of these results are doubtful; see the notes after them.", "structure": {"cell": {"a": 4.156, "c": 28.132}, "sites": [["La", "2a", 0, 0, 0], ["La", "4e", 0, 0, 0.176], ["Pd", "2b", 0, 0, 0.5], ["Pd", "4e", 0, 0, 0.2837], ["Pd", "8g", 0, 0.5, 0.0775], ["Ga", "4e", 0, 0, 0.3741]], "relaxed_in": "r²SCAN", "starting_structure": "a calculated one from the Alexandria database"}, "values": {"sites": {"La1": {"Vzz_1e21_V_per_m2": -2.83, "asymmetry": 0.0, "isotope": "139La", "quadrupole_coupling_size_MHz": 14.1, "highest_NQR_line_MHz": 3.02}, "La2": {"Vzz_1e21_V_per_m2": -4.87, "asymmetry": 0.0, "isotope": "139La", "quadrupole_coupling_size_MHz": 24.2, "highest_NQR_line_MHz": 5.19}, "Pd1": {"Vzz_1e21_V_per_m2": -15.0, "asymmetry": 0.0, "isotope": "105Pd", "quadrupole_coupling_size_MHz": 240, "highest_NQR_line_MHz": 72.0}, "Pd2": {"Vzz_1e21_V_per_m2": -8.96, "asymmetry": 0.0, "isotope": "105Pd", "quadrupole_coupling_size_MHz": 143, "highest_NQR_line_MHz": 42.9}, "Pd3": {"Vzz_1e21_V_per_m2": -5.24, "asymmetry": 0.98, "isotope": "105Pd", "quadrupole_coupling_size_MHz": 83.6, "highest_NQR_line_MHz": 22.2}, "Ga": {"Vzz_1e21_V_per_m2": -3.45, "asymmetry": 0.0, "Vzz_axis": "along c (towards a neighbouring Pd)", "isotope": "69Ga", "quadrupole_coupling_size_MHz": 14.2, "highest_NQR_line_MHz": 7.12}}}, "ground_state": {"method": "r²SCAN", "program": "our DFT code", "energy_above_hull_meV_per_atom": 88, "magnetic_order": "none"}, "notes_on_the_results": {"notes": ["By Löwdin's projections, Ga's p orbital along the axis of Vzz holds 0.87 electrons, and the two across it 0.74 each on average. These counts move charge from anions to cations, so they compare only between sites with like neighbours, and to about 0.03 electron. In our tests an imbalance of under 0.2 electron followed the gradient poorly.", "The gradient at Pd1, Pd2 and Pd3 is what is left of large parts that cancel. In our repeats of gradients over 0.3 × 10²¹ V/m² that passed our other checks, our DFT code's and VASP's sizes differed by over a quarter at 3 of 36 sites of Pd and 12 of 55 of Pt.", "At La1, La2, Pd1, Pd2 and Pd3, a coarser mesh of k-points may change the gradient by up to a quarter, or by 0.04 × 10²¹ V/m² where it is small.", "Where the asymmetry is near 1, Vzz's sign and axis say little."]}, "run_times": {"this_property": ["Our DFT code, r²SCAN single point with electric field gradients (12 atoms, 1,125 k-points): 21 s on 16 vCPUs (Intel Xeon).", "Our DFT code, r²SCAN single point with electric field gradients (12 atoms, 400 k-points): 46 s on 4 vCPUs (Intel Xeon).", "Our DFT code, r²SCAN single point (12 atoms, 400 k-points): 65 s on 4 vCPUs (Intel Xeon).", "Together these used 13 vCPU-minutes."]}}